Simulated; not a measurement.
{"formula": "CaTa2O6", "space_group": "Pnma", "property": "refractive index and optical absorption", "method": {"name": "r²SCAN by independent particles, moved to HSE06's gap, without excitons, local fields, phonons or spin–orbit coupling", "program": "dft", "known_error": "In our tests on 54 crystals with direct gaps over 1.2 eV, it missed the refractive index measured below the gap by 3% on average, while Abbe numbers were about a quarter too high, and absorption near the edge was often only half the measured."}, "notes": ["The onsets share the error of HSE06's gap. In our tests on 35 oxides of early transition metals to which it gave over 4 eV, HSE06's gap was always wider than the measured one, mostly an edge of absorption, by 1.0 eV on average.", "The remaining notes are on the crystal's structure and ground state.", "In a wide-gap oxide of Ti, V, Nb, Ta, Mo or W, the gap in r²SCAN is typically 0 to 15% below the measured edge of absorption, by our tests."], "values": {"refractive_index_at_long_wavelengths": 2.07, "electronic_permittivity": 4.3, "refractive_index_at_589_nm": 2.12, "refractive_index_at_589_nm_by_polarisation": {"along a": 2.13, "along b": 2.16, "along c": 2.07}, "birefringence_at_long_wavelengths": 0.08, "birefringence_at_589_nm": 0.094, "abbe_number": 32, "onset_of_direct_absorption_at_1_per_μm_eV": 5.3, "onset_above_band_gap_eV": 0.15, "onset_of_direct_absorption_at_10_per_μm_eV": 5.49, "direct_absorption_at_589_nm_per_μm": 0, "efficiency_of_an_ideal_solar_cell_0.5_μm_thick_by_direct_absorption_percent": 0.0}, "structure": {"cell": {"a": 11.093, "b": 7.505, "c": 5.363}, "sites": [["Ca", "4c", 0.0419, 0.25, 0.0416], ["Ta", "8d", 0.1411, 0.5056, 0.538], ["O", "4c", 0.1449, 0.25, 0.4479], ["O", "4c", 0.378, 0.25, 0.1631], ["O", "8d", 0.0241, 0.5406, 0.2712], ["O", "8d", 0.2122, 0.061, 0.8704]], "relaxed_in": "r²SCAN", "starting_structure": "a measured one from the Crystallography Open Database"}, "ground_state": {"method": "r²SCAN", "program": "dft", "energy_above_hull_meV_per_atom": 0, "magnetic_order": "none"}, "notes_on_the_results": {"notes": ["Every transition is moved up by 1.05 eV, which makes the least direct gap 5.15 eV, as in HSE06. That is also its band gap.", "The transition across r²SCAN's least direct gap, at Γ, is forbidden or nearly so: its Kane energy 2|p|²/m is under 0.01 eV. The first transition at that point whose mean Kane energy is 1 eV or more lies 0.52 eV higher.", "Some polarisation reaches 1 per μm at 5.29 eV, and at 5.51 eV all of them do, a spread of 0.23 eV. By axis, it is first reached at 5.34 eV along a, 5.29 eV along b and 5.51 eV along c.", "Up to 12 eV, the mean ε₂, smoothed, has peaks of 7.2 at 7.5 eV and 5.0 at 11.1 eV."]}, "run_times": {"this_property": ["HSE06 single point with band energies (36 atoms, 18 k-points, bands at 1 k-point): 2.5 min on 16 vCPUs (Intel Xeon).", "r²SCAN single point with independent-particle optics, 2 runs (36 atoms, 36 k-points): 24 s (1 k-point for the optics, 119 empty bands) and 23 min (160 empty bands) on 4 vCPUs.", "Together these used 2.2 vCPU-hours."]}}